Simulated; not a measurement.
{"formula": "Co6CuP4", "space_group": "P-6m2", "property": "Bader charges", "method": {"name": "r²SCAN, with Bader's analysis of the density", "program": "our DFT code", "known_error": "In our tests on over 100 crystals, our DFT code's and VASP's mean charges of an element differed by 0.01 e in the median, and by about 0.3 e at most, in perchlorates, where our DFT code's match a calculation with all the electrons."}, "notes": ["Sites are numbered by element in the order of the structure's list, and are given only where an element's atoms differ by 0.05 e or more.", "A Bader charge is not an oxidation state: in a salt it's usually smaller, and in an alloy it also counts how the atoms share the space.", "Our own script averages the atoms' charges, and gives any maximum of the density on a bond between two like atoms of a non-metal or metalloid to those atoms.", "Electrons between the atoms, as in an electride, count as an atom's unless the density has a maximum there.", "The remaining notes are on the crystal's structure and ground state.", "r²SCAN puts the magnetic metals Cr, Fe and Co too low in energy beside many of their compounds, so one that has been made can seem unstable, most of all where that element is among its competing phases.", "r²SCAN can give a metal moments that are too large, or that the real one lacks, and can choose the wrong order."], "values": {"mean_charges_e": {"Co": 0.2, "Cu": 0.47, "P": -0.41}, "charges_of_unlike_sites_e": {"Co1": 0.26, "Co2": 0.13, "P1": -0.53, "P2": -0.37}, "mean_basin_volumes_Å3": {"Co": 9.6, "Cu": 10.9, "P": 12.7}}, "structure": {"cell": {"a": 6.521, "c": 3.248}, "sites": [["Co", "3j", 0.536, 0.464, 0], ["Co", "3k", 0.1961, 0.8039, 0.5], ["Cu", "1a", 0, 0, 0], ["P", "1c", "1/3", "2/3", 0], ["P", "3k", 0.8175, 0.1825, 0.5]], "relaxed_in": "r²SCAN", "starting_structure": "a calculated one, made by putting other elements into a structure from the Materials Project or the Crystallography Open Database and relaxing it with the learned potential PET-OMat"}, "ground_state": {"method": "r²SCAN", "program": "our DFT code", "energy_above_hull_meV_per_atom": 19, "magnetic_order": "antiferromagnetic"}, "run_times": {"this_property": ["Our DFT code, r²SCAN single point with Bader charges (22 atoms, 512 k-points, spin-polarised): 2.3 min on 16 vCPUs (AMD EPYC)."]}}